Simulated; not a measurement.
{"formula": "TiSe2", "space_group": "R-3m", "property": "plasma frequency and Fermi velocity", "method": {"name": "r²SCAN+rVV10", "program": "The DFT code and BoltzTraP2 26.3.1", "known_error": "In our tests on 28 metals, its plasma frequencies missed the measured ones by 13% in the median and were mostly too high, most of all in the magnets Fe and FeSn, at 1.7 and 2.6 times the measured."}, "notes": ["BoltzTraP2 interpolated the bands from 2317 irreducible k-points. The sums over the Fermi surface are at 300 K, without spin–orbit coupling. The plasma frequency is Drude's, unscreened. All electrons are taken to have one mean free path λ, which isn't calculated. Correlations that make electrons heavier are left out."], "caution": "The crystal's structure or ground state is in some doubt; see the notes after the results.", "values": {"plasma_frequency_eV": 1.61, "rms_fermi_velocity_1e5_m_per_s": 3.53, "resistivity_times_mean_free_path_1e-16_ohm_m2": 79.2, "lowest_plasma_frequency_eV": 0.45, "highest_plasma_frequency_eV": 1.95, "resistivity_times_mean_free_path_along_best_axis_1e-16_ohm_m2": 56.4, "resistivity_times_mean_free_path_along_worst_axis_1e-16_ohm_m2": 412}, "measured": ["Measured on TiSe2 (P-3m1): plasma energy 0.992 eV (single crystal, in the basal plane, 300 K, Drude-Lorentz fit to infrared reflectance)."], "structure": {"cell": {"a": 3.541, "c": 20.071}, "sites": [["Ti", "3a", 0, 0, 0], ["Se", "6c", 0, 0, 0.4091]], "relaxed_in": "r²SCAN+rVV10", "starting_structure": "a calculated one from the Alexandria database"}, "ground_state": {"method": "r²SCAN+rVV10", "program": "dft", "energy_above_hull_meV_per_atom": 30, "magnetic_order": "none"}, "notes_on_the_results": {"notes": ["The plasma frequency is 1.95 eV in the ab plane and 0.45 along c, with a root mean square of 1.61. On their own k-mesh, these sums have 0.19 states per eV and atom at the Fermi level.", "The resistivity times λ is 56.4 × 10⁻¹⁶ Ω m² in the ab plane and 412 along c, with a harmonic mean of 79.2.", "The remaining notes are on the crystal's structure and ground state.", "The crystal lies 30 meV per atom above another structure of this formula, in space group P-3m1."]}, "run_times": {"this_property": ["r²SCAN+rVV10 single point with band energies, 5 runs (3 atoms, 722 k-points): from 6 s (bands at 132 k-points) to 12 s (bands at 320 k-points) on 4 vCPUs (AMD EPYC), summing to 48 s.", "r²SCAN+rVV10 single point with band energies, 2 runs (3 atoms, 722 k-points): 7 s (bands at 826 k-points) and 11 s (bands at 2,317 k-points) on 16 vCPUs (AMD EPYC).", "BoltzTraP2, band interpolation and Boltzmann transport, 4 runs (3 atoms, 4 bands): from 5 s (319 irreducible k-points) to 26 s (2,317 irreducible k-points) on 4 vCPUs (AMD EPYC), summing to 43 s.", "Together these used 11 vCPU-minutes."]}}